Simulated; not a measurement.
{"fragment": "SiH3CH3", "formula": "SiCH6", "covered_by": "W*, 23 in the cell, or 18.5 a nm²", "face": "tetragonal WSi₂(112)", "about": "Part of a network of reactions for the thermal atomic layer deposition of WSi2 on itself. The slab was cut from the crystal at rev-vdW-DF2's lattice (a = 3.226, c = 7.858 Å), and is 8.4 Å thick, with its lowest 57% of atoms held and Si outermost. In rev-vdW-DF2 it had the lowest surface energy of 19 endings of 9 low-index faces that aren't polar, each in its smallest cell, at chemical potentials midway between those of the film's equilibria with its two neighbouring solids. In rev-vdW-DF2's tests of this slab with Cl, CO and an adatom, a finer k-mesh than the energies' moved an energy of adsorption by up to 0.005 eV (0.3%), a wider cell (where the site was the same) by 0.04 eV (2.4%), and more held layers by 0.09 eV (5.5%), where the percentages are of those energies' mean size. Its outer atoms shift off their symmetric places, in patterns that lie within 0.02 eV a cell of one another. The film is taken to be this form of the crystal, though it may grow in another, or be amorphous.", "method": "Plane-wave PAW DFT in our DFT code. rev-vdW-DF2 made the structures and vibrations, from starts that learned potentials proposed, and r²SCAN+rVV10, optB88-vdW and RPBE are single points on those structures. optB88-vdW is close kin to rev-vdW-DF2, so their agreement shows little. RPBE has no dispersion, so it binds large fragments too weakly, to the slab and to each other. A star marks what is adsorbed. Energies are electronic, with no zero-point energy unless they say so. PET-MAD ran with D3 dispersion. The slab is W24Si60, with its lowest 48 atoms held, in a cell of 1.24 nm² by 27.5 Å, with a dipole correction. Its k-mesh is 2×2 shifted for structures and 3×3 for energies, which are extrapolated from a Gaussian smearing of 0.2 eV. Each energy had a search for lower electronic states. rev-vdW-DF2's also tested for a magnet, and the other methods have spin only where it found one. In a bond or a structure the slab's atoms are marked (s) and the layer's (l), and z is from the slab's highest atom under the layer alone. Atoms count as bonded within 1.22 times the sum of their covalent radii plus 0.1 Å, and hollows of different stacking aren't told apart. Wavenumbers are with the slab held still, so by the reduced mass the stretch of a bond to one of its atoms is too low, by up to about half where that atom is much the lighter. The layer is held still too, so the stretch of a heavy atom's bond to one of its light atoms can be several times too low. The layer serves as the surface. Its atoms stay near their places in the lowest arrangement found in which all touch the slab, and none of the slab's moves by over about 1.8 Å. Each energy is taken against that layer alone. Whatever the equation names is added to the whole layer. Whether such a layer would form, or last at a process's temperature, isn't tested here.", "the_layer_alone_in_rev-vdW-DF2": {"copies_by_their_bonds": {"W to 1 Si": 8, "W to 5 Si and 2 W": 5, "W to 2 Si": 4, "W to 3 Si and 1 W": 3, "W to 2 Si and 1 W": 2, "W to 5 Si and 1 W": 1}, "contacts_of_bonding_length_between_copies": {"W–W": 73}}, "known_errors": ["Against 9 binding energies of H, O and small molecules on Ru, Rh and Ir, derived from measurements, the mean absolute error was 0.33 eV (29% of the mean size) in rev-vdW-DF2, 0.49 (43%) in r²SCAN+rVV10, 0.33 (29%) in optB88-vdW and 0.29 (25%) in RPBE. In rev-vdW-DF2, all of them were too strong. RPBE's error is mostly that of NH₃ and two alkanes, which it binds too weakly or not at all. In rev-vdW-DF2, 7 differences between them of over 0.2 eV (0.61 on average) were 25% off, and 100% had the right sign. So rev-vdW-DF2 missed our pass mark (0.2 eV and 25%, with differences under 50% off and 85% right in sign). Trends between faces are barely tested. No measured case had a halogen, a precursor or a large ligand, or was on Mo or a compound.", "That check is of clean faces. Among spectators only two values were checked, water's binding among O on Ru and CO's barrier to burning among O on Rh (with 0.44 of a layer, against the measured 0.5), and the mean absolute error was 0.18 eV (20% of the mean size) in rev-vdW-DF2, 0.33 (37%) in r²SCAN+rVV10, 0.18 (21%) in optB88-vdW and 0.27 (30%) in RPBE. These are too few for a pass.", "A lower arrangement may exist. A fragment that is no step's reactant has seldom had such a start.", "Of 161 random states and tops on covered faces, a search twice as long from another seed found one lower by over 0.1 eV for 29 (18%), by 1.12 eV at most, and only a higher one for 25. It found one for 1 of the 2 that had none.", "In 14 random cases with no spin in the narrower cells, VASP's r²SCAN+rVV10 gave the saddles' heights over their two ends within 0.008 eV of this program's on average (1.0% of their mean size), and 0.04 eV at worst."], "search": "The learned potential PET-MAD relaxed 40 starts, and then 16 changes to the lowest. The starts brought the free molecule down onto the layer, and as that could bond its centre to the surface, 24 more were docked. Another learned potential relaxed the lowest again, with more starts. DFT relaxed 5 of the proposed structures.", "reaction": "SiH3CH3(g) → SiH3CH3*", "its_energy_eV": {"covered": {"rev-vdW-DF2": -2.83, "r²SCAN+rVV10": -3.17, "optB88-vdW": -2.77, "RPBE": -2.27, "range": "0.90 eV, 33% of their mean size (0.40 eV without RPBE)", "signs": "agree"}, "clean": {"rev-vdW-DF2": -0.31, "r²SCAN+rVV10": -0.32, "optB88-vdW": -0.38, "RPBE": 0.15}}, "rise_from_the_clean_face_eV": {"rev-vdW-DF2": -2.52, "r²SCAN+rVV10": -2.85, "optB88-vdW": -2.4, "RPBE": -2.42, "range": "0.45 eV, 18% of their mean size (0.45 eV without RPBE)", "signs": "agree"}, "in_rev-vdW-DF2": {"bonded": "Si to 2 W; H to 1 W (×2)", "bonded_on_the_clean_face": "no bond to the slab", "bonds_to_the_slab_Å": {"Si5–W(l)": [2.62, 2.62], "H6–W(l)": [1.81], "H7–W(l)": [1.81]}, "own_bonds_Å": {"C1–H2": 1.1, "C1–H3": 1.1, "C1–H4": 1.1, "C1–Si5": 1.89, "Si5–H6": 1.77, "Si5–H7": 1.78, "Si5–H8": 1.5}, "bader_charge_e": -0.55, "bader_charges_e": {"C1": -0.69, "H2": 0.01, "H3": 0.01, "H4": 0.01, "Si5": 1.79, "H6": -0.52, "H7": -0.52, "H8": -0.65}, "work_function_eV": {"the_layer_alone": 4.53, "with_it": 4.5}, "wavenumbers_cm-1": "46 91 121 153 195 282 468 570 631 678 734 768 854 913 1040 1225 1397 1404 1618 1653 2097 2942 3023 3025", "structure_Å": "C1 0.00 0.00 5.84; H2 -0.82 -0.51 5.32; H3 0.50 -0.72 6.50; H4 -0.42 0.81 6.45; Si5 1.24 0.70 4.59; H6 2.10 -0.84 4.40; H7 0.29 2.18 4.32; H8 2.33 1.37 5.36; W(l) 1.92 -0.85 2.59; W(l) 0.19 1.93 2.53"}, "notes": ["SiH3CH3* is bound differently on the clean face (no bond to the slab), so the two faces' values are of unlike states."], "doubts": ["Some of these results are doubtful; see the notes after them."], "notes_on_the_results": {"doubts": ["In rev-vdW-DF2 3 of 5 starts of SiH3CH3* didn't stay as they were. The lowest of those became SiH2CH3* + H*, 0.19 eV above the given state, which may be short-lived.", "On PET-MAD 30 of 40 starts of SiH3CH3* broke up, so it may split as it lands. Its state is only the lowest that stayed whole.", "The layer itself may not last. In rev-vdW-DF2 a structure of it in which a copy rose out of contact with the slab lay 0.14 eV lower, and was set aside."]}, "run_times": ["a search for a fragment's layers with the learned potential PET-MAD (112 atoms): 5,081 s on 16 vCPUs (AMD EPYC).", "anneals by molecular dynamics, and relaxations with a learned potential, and not DFT (107 atoms): 39 s on one shared H100.", "relaxations with a learned potential, and not DFT, 2 runs (107 to 115 atoms): 2 to 22 s each on one shared H100.", "rev-vdW-DF2 relaxation of a slab in our DFT code, 9 runs (107 to 115 atoms): 163 to 806 s each on 16 vCPUs (AMD EPYC, Intel Xeon).", "rev-vdW-DF2 single point on a slab in our DFT code, with a search for lower electronic states, 4 runs (107 to 115 atoms): 27 to 557 s each on 16 vCPUs (AMD EPYC, Intel Xeon).", "a search for a fragment's poses with the learned potential PET-MAD (115 atoms): 857 s on 16 vCPUs (Intel Xeon).", "r²SCAN+rVV10 single point on a slab in our DFT code, with a search for lower electronic states, 2 runs (107 to 115 atoms): 361 to 396 s each on 16 vCPUs (Intel Xeon).", "optB88-vdW single point on a slab in our DFT code, with a search for lower electronic states, 2 runs (107 to 115 atoms): 53 to 76 s each on 16 vCPUs (AMD EPYC).", "RPBE single point on a slab in our DFT code, with a search for lower electronic states, 2 runs (107 to 115 atoms): 47 to 116 s each on 16 vCPUs (AMD EPYC, Intel Xeon).", "rev-vdW-DF2 force constants of an adsorbate by finite differences in our DFT code, 2 runs (115 atoms): 464 to 981 s each on 16 vCPUs (AMD EPYC, Intel Xeon)."]}